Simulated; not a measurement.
{"formula": "Mg2RhIr", "space_group": "Cm", "property": "electric field gradients and quadrupole couplings", "method": {"name": "r²SCAN", "program": "dft", "known_error": "These runs use's own PAW data, which differ from the ground state's."}, "notes": ["The gradients are for atoms at rest. Vzz is the tensor's principal value of largest size. A coupling is the size of eQVzz/h, for the isotope's tabulated quadrupole moment Q (Stone, IAEA, INDC(NDS)-0833, 2021). A site's number counts its element's sites in the structure's order.", "Spin–orbit coupling is left out, which can move the gradients at and beside Ir. In our tests it moved some heavy elements' by next to nothing, and Bi's in Bi₂Se₃ by over half."], "caution": "Some of these results are doubtful; see the notes after them.", "values": {"sites": {"Mg1": {"Vzz_1e21_V_per_m2": -1.29, "asymmetry": 0.36, "isotope": "25Mg", "quadrupole_coupling_size_MHz": 6.2, "highest_NQR_line_MHz": 1.81}, "Mg2": {"Vzz_1e21_V_per_m2": -1.52, "asymmetry": 0.05, "isotope": "25Mg", "quadrupole_coupling_size_MHz": 7.32, "highest_NQR_line_MHz": 2.2}, "Rh": {"Vzz_1e21_V_per_m2": 1.52, "asymmetry": 0.45}, "Ir": {"Vzz_1e21_V_per_m2": -10.5, "asymmetry": 0.25, "Vzz_axis": "along b (towards a neighbouring Ir)", "isotope": "191Ir", "quadrupole_coupling_size_MHz": 207, "highest_NQR_line_MHz": 105}}}, "structure": {"cell": {"a": 9.895, "b": 2.867, "c": 4.637, "beta": 111.65}, "sites": [["Mg", "2a", 0, 0, 0], ["Mg", "2a", 0.2174, 0, 0.6068], ["Rh", "2a", 0.4671, 0, 0.4915], ["Ir", "2a", 0.7503, 0, 0.1181]], "relaxed_in": "r²SCAN", "starting_structure": "a calculated one from the Alexandria database"}, "ground_state": {"method": "r²SCAN", "program": "dft", "energy_above_hull_meV_per_atom": 31, "magnetic_order": "none"}, "notes_on_the_results": {"notes": ["By Löwdin's projections in the DFT code, Ir's d orbitals hold 8.43 electrons, and dxy + dx²−y² − (dxz + dyz)/2 − dz² is +0.27, with z along the axis of Vzz. These counts move charge from anions to cations, so they compare only between sites with like neighbours, and to about 0.03 electron. A positive imbalance makes Vzz more positive, but uneven p orbitals, which aren't counted, often outweigh it.", "The gradient at Ir is less sure than the known error says.", "At Mg1, Mg2 and Rh, a coarser mesh of k-points may change the gradient by up to a quarter, or by 0.04 × 10²¹ V/m² where it is small."]}, "run_times": {"this_property": ["r²SCAN single point with electric field gradients (4 atoms, 17,280 k-points): 55 s on 16 vCPUs (Intel Xeon).", "r²SCAN single point with electric field gradients on a coarser k-mesh as a check (4 atoms, 7,290 k-points): 3.8 min on 4 vCPUs (Intel Xeon).", "r²SCAN single point (4 atoms, 3,456 k-points): 22 s on 16 vCPUs (AMD EPYC).", "Together these used 36 vCPU-minutes."]}}